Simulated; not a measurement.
{"formula": "La11Ni4Ag9", "space_group": "Cmmm", "property": "electric field gradients and quadrupole couplings", "method": {"name": "r²SCAN", "program": "our DFT code", "known_error": "In our tests on 74 crystals, 83 quadrupole couplings of various elements lay typically 10% from the measured ones, and within 25% four times in five, though small ones can be far off."}, "notes": ["The gradients are for atoms at rest. Vzz is the tensor's principal value of largest size. A coupling is the size of eQVzz/h, for the isotope's tabulated quadrupole moment Q (Stone, IAEA, INDC(NDS)-0833, 2021). A site's number counts its element's sites in the structure's order.", "The gradient at Ni is less sure than the known error says. In our repeats of gradients over 0.3 × 10²¹ V/m² that passed our other checks, our DFT code's and VASP's sizes differed by over a quarter at 17 of 48 sites of Ni and 12 of 44 of Ir, against 4% of all others."], "caution": "Some of these results are doubtful; see the notes after them.", "structure": {"cell": {"a": 14.543, "b": 21.839, "c": 3.774}, "sites": [["La", "2a", 0, 0, 0], ["La", "4g", 0.3056, 0, 0], ["La", "4i", 0, 0.1681, 0], ["La", "4i", 0, 0.3727, 0], ["La", "8p", 0.2454, 0.1679, 0], ["Ni", "8q", 0.1503, 0.4001, 0.5], ["Ag", "2c", 0.5, 0, 0.5], ["Ag", "8q", 0.1031, 0.2675, 0.5], ["Ag", "8q", 0.145, 0.0702, 0.5]], "relaxed_in": "r²SCAN", "starting_structure": "a calculated one from the Alexandria database"}, "values": {"sites": {"La1": {"Vzz_1e21_V_per_m2": -11.5, "asymmetry": 0.51, "Vzz_axis": "along a", "isotope": "139La", "quadrupole_coupling_size_MHz": 57.1, "highest_NQR_line_MHz": 11.9}, "La2": {"Vzz_1e21_V_per_m2": 2.94, "asymmetry": 0.88, "Vzz_axis": "along b", "isotope": "139La", "quadrupole_coupling_size_MHz": 14.6, "highest_NQR_line_MHz": 2.88}, "La3": {"Vzz_1e21_V_per_m2": 7.84, "asymmetry": 0.71, "Vzz_axis": "along a (towards a neighbouring La)", "isotope": "139La", "quadrupole_coupling_size_MHz": 39.1, "highest_NQR_line_MHz": 7.92}, "La4": {"Vzz_1e21_V_per_m2": -1.6, "asymmetry": 0.84, "Vzz_axis": "along b", "isotope": "139La", "quadrupole_coupling_size_MHz": 7.96, "highest_NQR_line_MHz": 1.57}, "La5": {"Vzz_1e21_V_per_m2": -5.27, "asymmetry": 0.17, "Vzz_axis": "along c", "isotope": "139La", "quadrupole_coupling_size_MHz": 26.2, "highest_NQR_line_MHz": 5.6}, "Ni": {"Vzz_1e21_V_per_m2": 4.46, "asymmetry": 0.34, "isotope": "61Ni", "quadrupole_coupling_size_MHz": 17.5, "highest_NQR_line_MHz": 8.9}, "Ag1": {"Vzz_1e21_V_per_m2": 8.5, "asymmetry": 0.16}, "Ag2": {"Vzz_1e21_V_per_m2": 4.4, "asymmetry": 0.59}, "Ag3": {"Vzz_1e21_V_per_m2": -4.85, "asymmetry": 0.54}}}, "ground_state": {"method": "r²SCAN", "program": "our DFT code", "energy_above_hull_meV_per_atom": 10, "magnetic_order": "none"}, "notes_on_the_results": {"notes": ["At La4, a coarser mesh of k-points changes the gradient by 5%.", "At Ni, Ag1, Ag2 and Ag3, a coarser mesh of k-points may change the gradient by up to a quarter, or by 0.04 × 10²¹ V/m² where it is small.", "Where the asymmetry is near 1, Vzz's sign and axis say little."]}, "run_times": {"this_property": ["Our DFT code, r²SCAN single point with electric field gradients, 2 runs (24 atoms): 55 s (168 k-points) and 95 s (330 k-points) on 16 vCPUs (Intel Xeon)."]}}